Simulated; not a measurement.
{"formula": "MnFeB2", "space_group": "Amm2", "property": "surface energy and work function", "of": {"face": "(0 0 1)", "terminations": ["Fe, with B at 0.62 Å beneath it as cut", "Mn, with B at 0.63 Å beneath it as cut"]}, "method": {"name": "r²SCAN on a slab", "program": "dft", "known_error": "In our r²SCAN tests on four faces of Fe and Ni, work functions were 0.25 to 1.0 eV too low, and Fe's mean surface energy matched measurement; other magnets' are untested."}, "notes": ["The slab was started in the crystal's magnetic order, and no other was tried at the face.", "The surface stress is rough: in our test on one face of a metal, it went from 0.8 to 1.9 N/m with the mesh and the thickness.", "The moments are sizes, for each element's outermost atoms, however deep those lie. Each is within a sphere whose radius is about 0.4 of its atom's shortest bond, so a change in that bond at the face changes the value by that alone.", "The cut breaks 46.1 Mn–Fe (2.61 Å), 11.5 Fe–B (2.20 Å) and 11.5 Mn–B (2.19 Å) bonds per nm², for the two new faces together.", "The slab's two sides differ, so its energy and stress are their means, and any pair of numbers is in the order of the terminations.", "The slab is bare and stoichiometric. A learned potential (PET-OMat) chose its cut and starting positions, from which r²SCAN relaxed it, with its middle held. A reconstruction may have been missed, and no other thickness was tried.", "The remaining notes are on the crystal's structure and ground state.", "r²SCAN can give a metal moments that are too large, or that the real one lacks, and can choose the wrong order."], "structure": {"cell": {"a": 2.928, "b": 2.962, "c": 7.656}, "sites": [["Mn", "2a", 0, 0, 0], ["Fe", "2b", 0.5, 0, 0.295], ["B", "2a", 0, 0, 0.7144], ["B", "2b", 0.5, 0, 0.5823]], "relaxed_in": "r²SCAN", "starting_structure": "a calculated one, made by putting other elements into a structure from the Materials Project or the Crystallography Open Database and relaxing it with the learned potential PET-OMat", "slab": {"atoms": 12, "thickness_A": 11.5, "surface_cell": {"a": 2.96, "b": 2.93, "gamma": 90.0}}}, "values": {"mean_surface_energy_J_per_m2": 2.55, "work_function_eV": [4.52, 3.53], "mean_tensile_surface_stress_averaged_over_directions_N_per_m": 1.8, "outer_atoms_move_out_from_slab_middle_A": [{"Fe": -0.15}, {"Mn": 0.02}], "moment_within_spheres_of_topmost_atoms_μB": [{"Fe": 1.9, "Mn": 2.5}, {"Fe": 2.06, "Mn": 3.18}], "their_moment_within_spheres_in_the_crystal_μB": [{"Fe": 2.06, "Mn": 2.47}, {"Fe": 2.06, "Mn": 2.47}]}, "ground_state": {"method": "r²SCAN", "program": "dft", "energy_above_hull_meV_per_atom": 0, "magnetic_order": "ferromagnetic"}, "run_times": {"this_property": ["The learned potential PET-OMat, first guess at the structure, which DFT may not use (4 atoms): 12 s on 4 vCPUs (Intel Xeon).", "The learned potential PET-OMat, screening and relaxations of candidate slabs, 3 runs (at most 96 atoms): from 23 s (1 face) to 77 s (12 faces) on 16 vCPUs, summing to 2.2 min.", "r²SCAN relaxation in a fixed cell, 2 runs (spin-polarised, cell with vacuum): 55 s (16 atoms, 169 k-points, 4 steps) and 82 s (24 atoms, 81 k-points, 5 steps) on 16 vCPUs.", "r²SCAN single point, 3 runs (spin-polarised): from 19 s (4 atoms, 8,303 k-points) to 2.0 min (24 atoms, 182 k-points, cell with vacuum) on 16 vCPUs, summing to 3.5 min.", "r²SCAN single point (4 atoms, 6,006 k-points, spin-polarised): 50 s on 16 vCPUs (Intel Xeon).", "r²SCAN single point, 2 runs (spin-polarised): 60 s (4 atoms, 6,137 k-points) and 95 s (12 atoms, 361 k-points, cell with vacuum) on 4 vCPUs (Intel Xeon).", "r²SCAN relaxation in a fixed cell (12 atoms, 169 k-points, spin-polarised, cell with vacuum, 7 steps): 20 s on 16 vCPUs (AMD EPYC).", "Together these used 2.6 vCPU-hours.", "These runs were for 3 cuts of its faces together."]}}